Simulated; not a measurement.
{"property": "capture of carriers at a defect's level", "host": "α-Al₂O₃", "formula": "Al2O3", "space_group": "R-3c", "defect": "C on a site of O next to Ga on a site of Al", "symbol": "C_O–Ga_Al", "level": "(0/-1)", "series": ["Capture at the levels of C_O–Ga_Al in α-Al₂O₃", "Capture at the (0/-1) level of C_O in α-Al₂O₃, alone and with a neighbouring defect", "Capture at the (0/-1) level of Ga_Al in α-Al₂O₃, alone and with a neighbouring defect"], "method": "Every value is calculated by DFT, and not measured, in our plane-wave PAW DFT code. Each is under its method's name: the screened hybrid HSE06; DD-r²SCAN, which is r²SCAN with a share of 1/ε∞ = 0.322 of unscreened exact exchange; the middle-range hybrid HISS; or plain r²SCAN, whose gap is too narrow. The cell has 190 sites, on r²SCAN's lattice, with one mean-value k-point and smooth cutoffs centred on 510 eV (HSE06 and HISS) and 540 eV (DD-r²SCAN and r²SCAN). Each charge's start came from a search of many sites, shapes and spins in r²SCAN and HSE06, on an earlier build. HSE06 relaxed those starts. To find two states that a downhill path joins, one charge's structure is then given the other charge and relaxed. Each method relaxed both states at those spins, and followed each along the line through the minima, with closed shells kept unpolarised. Lower electronic states were searched for at both minima's structures, and not at the other points. The points take a looser SCF tolerance than the default, which moved a test's energy by under 0.2 meV. Where the carrier leaves its orbital on the defect, the difference of the two curves is extended as a straight line. Levels have Kumagai and Oba's correction (Phys. Rev. B 89, 195205), and count from that method's own band edges. The ions beyond the cell are added, as a second vibration that a point charge displaces, to the relaxation energies, Huang–Rhys factors, light, barriers and cross-sections. Cross-sections follow Alkauskas, Yan and Van de Walle (Phys. Rev. B 90, 075202), on each method's anharmonic curves. All take HSE06's electron–phonon coupling with the bands within 26 meV of the edge, uncorrected for the cell's charge, and a point charge's Sommerfeld factor at HSE06's harmonic mean mass. That analysis is by our own code. There is no spin–orbit coupling, dispersion term, vibrational entropy or narrowing of the gap by vibrations.", "lab_check": {"result": "This kind missed most of the marks that were set before it was compared with measurements. Only its levels passed. The figures are HSE06's, mostly for Si, Ge and GaN, and no gate oxide or silicon nitride was checked.", "levels": "Passed in HSE06 and DD-r²SCAN, and missed in the other two. 55 of 57 were found, and missed by 0.13 eV on average (10% of the gap), and by up to 0.67. DD-r²SCAN's missed by 0.13, HISS's by 0.18 and r²SCAN's by 0.28. Differences within a host missed by 0.14 eV, which is 90% of their mean size, though those over 0.2 eV had the right sign in 93% of pairs. The only three in oxides (Ga₂O₃ and ZnO) were all about 0.4 eV too shallow (34 to 71% of their depth). HSE06's gaps of GaN and AlN are 8% too narrow, and the other hybrids' 5 to 16% too wide. Oxides' gaps may be further off.", "relaxation_energies": "Missed. 20 were too large by 0.17 eV on average (53% of the measured mean), as an offset and not a factor, and the other hybrids' were larger still. In GaN about 0.07 eV of that comes from how the measured ones are defined. Changes within a host were good to 28%, and those over 0.1 eV had the right sign in 96% of pairs. Ten phonon energies were 37% too low, largely as they leave out the ions beyond the cell.", "light": "Missed. All 16 energies were too low, by 0.45 eV on average (17%; DD-r²SCAN's missed by 12% and HISS's by 11%) and by up to 1.3 in ZnO, though changes over 0.2 eV within a host all had the right sign. Ten widths in GaN were within 11% on average, but their order was unreliable.", "cross_sections": "Missed badly. 30 of 44 got a value. The 16 that release under three times their relaxation energy were off by a median factor of 10, and by up to 10⁵. The other 14 were off by a median factor of about 6,000, and by up to 10¹⁰ or more, nearly all too low, as were all 7 at attractive centres.", "barriers": "Missed. The cross-sections' own had a value for only 11, which missed by 0.02 eV on average, or as much as their size. Of the 16 classical barriers on the curves, 8 were under 0.1 eV, and the rest were 0.12 to 2.3 eV. So a high barrier or a small cross-section here doesn't show that the real capture is slow."}, "known_error": "A random sample, of 69 levels of 25 defects, was repeated in HSE06 in a cell about twice as large, at one k-point. In gaps over 2 eV the levels moved by 0.3% of the gap on average, the relaxation energies by 1.5% of their mean and the barriers by 5% of theirs. In narrower gaps those were 1.3%, 7% and 27%, the last mostly in a few cases. Cross-sections typically moved under twofold, but at worst by over 10⁵ (in Ge). By the later, fuller set of those repeats, about one in nine distances between the minima, and one in seven Huang–Rhys factors, moved by 10% or more. Searching 26 crossings in all coordinates changed their barriers by about 20% of their mean, and lowered 5 by over 0.1 eV. In a small cell, VASP's HSE06 repeated 172 sums of the two relaxation energies to 0.3% of their mean in the wider gaps, and to 0.5% in the narrower. In one more it ended in another electronic state, and was 55% higher. A barrier that rests on an extended curve is rough. Searching 61 defects again, with three times the random moves, found a lower state at 7 of their 183 stable charges (4%).", "definitions": "Q is the mass-weighted distance along the straight line from the higher charge's minimum (x = 0) to the lower's (x = 1). A charge's relaxation energy is its energy at the other's structure above its own minimum. Its phonon energy is from the cell's curvature along Q about that minimum, and its Huang–Rhys factor counts the phonons in its relaxation. A barrier on the curves is the least classical energy at which the two states meet, with the carrier at its band's edge. Tunnelling or a crossing off the line can make a real activation energy far lower, and a repulsive centre's field adds to it. Marcus's is (released − λ)²/4λ, for the mean relaxation energy λ, where the two are within twofold. A capture is inverted if it releases more than the final charge's relaxation energy. Light's energies are vertical ones, between the level and that band's edge. They're given where they lie in the gap and both charges keep the carrier on the defect, and don't show that it glows. A width is at half height, for a Gaussian. It takes one vibration along the line for all those in the cell, and so is narrower than they would give wherever soft and stiff ones both take part. A cross-section is for direct capture by many phonons alone, into one final structure, and is the coefficient over √(3kT/m), with the density-of-states mass. It leaves out capture through excited or hydrogen-like states, other vibrations, Auger capture and light, so a real one can be far larger. The carrier is taken to be in its band, though many oxides trap holes by themselves. A host's atom between the sites, with an empty site beside it, has sometimes just swung aside by about 1 Å, with its bonds whole. A small v is a vacancy.", "band_gap_eV": {"HSE06": 8.11, "DD-r²SCAN": 10.15, "HISS": 9.45, "r²SCAN": 7.15}, "level_above_valence_band_eV": {"HSE06": 3.45, "DD-r²SCAN": 4.58, "HISS": 4.12, "r²SCAN": 2.72}, "distance_between_the_minima_u½Å": {"HSE06": 1.69, "DD-r²SCAN": 1.73, "HISS": 1.74, "r²SCAN": 1.66}, "longest_move_of_an_atom_Å": {"HSE06": 0.12, "DD-r²SCAN": 0.12, "HISS": 0.12, "r²SCAN": 0.12}, "part_of_each_relaxation_energy_from_ions_beyond_the_cell_eV": 0.39, "states": [{"charge": 0, "net_spin_μB": 2, "structure_in_HSE06": "One C lies on a 4-fold site of O, with 1 Ga at 1.90 Å and 3 Al at 1.94 to 2.13 Å. One Ga lies on a 6-fold site of Al, with 1 C at 1.90 Å and 5 O at 1.90 to 2.11 Å. Those two atoms are 1.90 Å apart.", "relaxation_energy_eV": {"HSE06": 1.36, "DD-r²SCAN": 1.47, "HISS": 1.48, "r²SCAN": 1.28}, "phonon_energy_meV": {"HSE06": 53, "DD-r²SCAN": 55, "HISS": 55, "r²SCAN": 52}, "Huang_Rhys_factor": {"HSE06": 22.0, "DD-r²SCAN": 23.0, "HISS": 24.0, "r²SCAN": 21.0}}, {"charge": -1, "net_spin_μB": 1, "structure_in_HSE06": "One C lies on a 4-fold site of O, with 1 Ga at 1.86 Å and 3 Al at 1.89 to 1.98 Å. One Ga lies on a 6-fold site of Al, with 1 C at 1.86 Å and 5 O at 1.92 to 2.19 Å. Those two atoms are 1.86 Å apart.", "relaxation_energy_eV": {"HSE06": 1.43, "DD-r²SCAN": 1.53, "HISS": 1.54, "r²SCAN": 1.38}, "phonon_energy_meV": {"HSE06": 56, "DD-r²SCAN": 57, "HISS": 57, "r²SCAN": 55}, "Huang_Rhys_factor": {"HSE06": 22.0, "DD-r²SCAN": 24.0, "HISS": 24.0, "r²SCAN": 21.0}}], "electron_capture": {"reaction": "C_O–Ga_Al(0) + e⁻ → C_O–Ga_Al(-1)", "centre": "neutral", "energy_released_eV": {"HSE06": 4.66, "DD-r²SCAN": 5.57, "HISS": 5.33, "r²SCAN": 4.43}, "barrier_on_the_curves_eV": {"DD-r²SCAN": "over 2.5"}, "Marcus's_barrier_eV": {"HSE06": 1.92, "DD-r²SCAN": "over 2.5", "HISS": 2.4, "r²SCAN": 1.81}, "emitted_light_eV": {"HSE06": 3.24, "DD-r²SCAN": 4.04, "HISS": 3.79, "r²SCAN": 3.06}, "its_width_at_0_K_eV": {"HSE06": 0.74, "DD-r²SCAN": 0.77, "HISS": 0.77, "r²SCAN": 0.73}, "absorbed_light_that_frees_the_carrier_eV": {"HSE06": 6.03, "DD-r²SCAN": 7.04, "HISS": 6.81, "r²SCAN": 5.72}, "doubts_on_the_cross_section": "In HSE06 the capture releases over three times its relaxation energy, where one vibration gives far too little, and other routes usually take over.", "direct_multiphonon_cross_section_at_300_K_cm²": {"HSE06": "under 1e-24", "DD-r²SCAN": "under 1e-24", "HISS": "under 1e-24", "r²SCAN": "under 1e-24"}, "in_HSE06": {"coupling_eV_per_u½Å": 0.018, "coupling_taken_at": "C_O–Ga_Al(-1)", "Sommerfeld_factor_at_300_K": 1.0}}, "hole_capture": {"reaction": "C_O–Ga_Al(-1) + h⁺ → C_O–Ga_Al(0)", "centre": "attractive", "energy_released_eV": {"HSE06": 3.45, "DD-r²SCAN": 4.58, "HISS": 4.12, "r²SCAN": 2.72}, "barrier_rests_on_an_extended_curve_in": "HSE06, DD-r²SCAN, HISS and r²SCAN", "Marcus's_barrier_eV": {"HSE06": 0.76, "DD-r²SCAN": 1.58, "HISS": 1.12, "r²SCAN": 0.36}, "emitted_light_eV": {"HSE06": 2.09, "DD-r²SCAN": 3.11, "HISS": 2.63, "r²SCAN": 1.43}, "its_width_at_0_K_eV": {"HSE06": 0.71, "DD-r²SCAN": 0.74, "HISS": 0.75, "r²SCAN": 0.69}, "absorbed_light_that_frees_the_carrier_eV": {"HSE06": 4.87, "DD-r²SCAN": 6.11, "HISS": 5.66, "r²SCAN": 4.09}, "doubts_on_the_cross_section": "With the coupling at C_O–Ga_Al(-1) instead, HSE06 gives 2.3e-22 cm². An attractive centre often captures much faster through its hydrogen-like states.", "direct_multiphonon_cross_section_at_300_K_cm²": {"HSE06": 7.5e-21, "DD-r²SCAN": "under 1e-24", "HISS": 2.5e-23, "r²SCAN": 5.9e-18}, "in_HSE06": {"coupling_eV_per_u½Å": 0.013, "coupling_taken_at": "C_O–Ga_Al(0)", "Sommerfeld_factor_at_300_K": 15.0, "coefficient_at_300_K_cm³_per_s": 6e-14, "cross_section_cm²": {"150 K": 5.5e-21, "450 K": 2.3e-20}, "its_activation_energy_near_300_K_eV": 0.05}}, "agreement_between_methods": {"the_level_lies": {"in the gap's lower half": "HSE06, DD-r²SCAN, HISS and r²SCAN"}, "the_lower_barrier_on_the_curves_is": {"the hole's": "HSE06, DD-r²SCAN, HISS and r²SCAN"}, "the_electron's_capture_is": {"inverted": "HSE06, DD-r²SCAN, HISS and r²SCAN"}, "the_hole's_capture_is": {"inverted": "HSE06, DD-r²SCAN, HISS and r²SCAN"}, "range_of_λ_among_the_hybrids_as_percent_of_its_mean": 8}, "atoms_in_HSE06": {"orbital_that_takes_the_carrier": "By Löwdin's projections at x = 0.5 and one k-point, which can make like atoms differ, it has 61% on C1 (mostly p), 6% on O7 (mostly p) and 5% on O6 (mostly p), and 1% on the half of the atoms that is furthest from the defect.", "bonds_and_near_distances_that_change_most_Å_from_0_to_-1": ["Al3–C1 2.128 → 1.977", "Al2–C1 2.081 → 1.974", "O5–Ga1 2.111 → 2.194", "O3–Ga1 1.973 → 2.051", "O7–Al4 1.874 → 1.809", "Al1–O8 1.991 → 2.054"], "columns": "atom | place at x = 0, in Å from the defect's middle | move to x = 1, in Å | moments at x = 0 and 1, in μB | Bader charges likewise", "nearest_atoms": ["C1 | -0.42 0.74 0.42 | 0.02 0.08 -0.03 | 1.16 0.58 | -1.46 -2.02", "Ga1 | 0.42 -0.74 -0.42 | -0.08 0.03 0.08 | 0.09 0.05 | 1.90 1.82", "O1 | 2.13 -0.81 0.41 | -0.01 0.00 0.00 | 0.01 0.01 | -1.63 -1.64", "O2 | -0.60 -2.14 0.41 | -0.02 -0.05 0.00 | 0.03 0.00 | -1.62 -1.64", "Al1 | -2.13 0.72 1.35 | 0.06 -0.06 -0.07 | 0.09 0.05 | 2.56 2.55", "O3 | 1.14 -1.96 -1.80 | -0.03 0.00 0.02 | 0.00 0.00 | -1.64 -1.65", "Al2 | 0.31 2.12 1.80 | -0.02 0.01 -0.09 | 0.10 0.06 | 2.57 2.56", "Al3 | 0.43 2.07 -1.00 | 0.01 -0.04 0.08 | 0.10 0.05 | 2.57 2.56", "O6 | -0.36 3.33 0.42 | 0.00 0.11 0.00 | 0.05 0.00 | -1.71 -1.73", "O7 | 1.81 2.06 0.39 | 0.09 0.06 0.01 | 0.06 0.01 | -1.70 -1.73", "Al4 | 2.76 3.45 -0.44 | 0.01 0.01 0.00 | 0.01 0.00 | 2.59 2.59"]}, "curves_in_HSE06": {"columns": "x | Q in u½Å | the cell's energy in eV above its own minimum, of C_O–Ga_Al(0) | of C_O–Ga_Al(-1). Brackets mark a point that the curve leaves out, as one charge's electrons are changing their state there or before it, and a dash one that wasn't obtained.", "points": ["-1.64 | -2.78 | 2.599 | 6.800", "-1.20 | -2.04 | 1.399 | 4.820", "-0.38 | -0.64 | 0.140 | 1.942", "0.00 | 0.00 | 0.000 | 1.031", "0.25 | 0.42 | 0.061 | 0.584", "0.50 | 0.85 | 0.242 | 0.262", "0.75 | 1.27 | 0.544 | 0.066", "1.00 | 1.69 | 0.966 | 0.000", "1.37 | 2.31 | 1.791 | 0.143", "1.75 | 2.96 | (2.841) | 0.605", "2.13 | 3.60 | – | 1.407", "2.52 | 4.27 | – | 2.609"]}, "host_crystal": {"primitive_cell_Å": ["-4.7596 0.0000 0.0000", "2.3798 -4.1219 0.0000", "-2.3798 1.3740 4.3321"], "supercell_matrix": [[-2, -3, -1], [0, 2, -1], [3, 0, -1]], "nearest_image_Å": 12.7, "means_over_directions_in_r²SCAN": {"optical_permittivity": 3.1, "static_permittivity": 10.1, "mean_longitudinal_optical_phonon_meV": 108}, "masses_of_one_band_and_valley_in_HSE06": {"electron": {"density_of_states": 0.38, "harmonic_mean": 0.38}, "hole": {"density_of_states": 2.1, "harmonic_mean": 0.9}}}, "run_times": ["HSE06 relaxation and search for lower electronic states in our DFT code, 3 runs (190 atoms): 20 to 33 s each on one H100.", "HSE06 in our DFT code: both charges' relaxations, the points of both curves, and the searches for lower electronic states (190 atoms): 186 s on one H100.", "HSE06 relaxation of the perfect supercell, and band edges in the primitive cell, in our DFT code (190 atoms): 22 s on one H200.", "HSE06 electron–phonon couplings with the band edges in our DFT code (190 atoms): 162 s on one H100.", "DD-r²SCAN in our DFT code: both charges' relaxations, the points of both curves, and the searches for lower electronic states (190 atoms): 326 s on one H100.", "DD-r²SCAN relaxation of the perfect supercell, and band edges in the primitive cell, in our DFT code (190 atoms): 14 s on one H200.", "HISS in our DFT code: both charges' relaxations, the points of both curves, and the searches for lower electronic states (190 atoms): 292 s on one H100.", "HISS relaxation of the perfect supercell, and band edges in the primitive cell, in our DFT code (190 atoms): 28 s on one H200.", "r²SCAN in our DFT code: both charges' relaxations, the points of both curves, and the searches for lower electronic states (190 atoms): 922 s on 32 vCPUs (AMD EPYC 9755).", "r²SCAN relaxation of the perfect supercell, and band edges in the primitive cell, in our DFT code (190 atoms): 12 s on 32 vCPUs (AMD EPYC)."]}